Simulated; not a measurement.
{"material": "amorphous Hf₀.₆Al₀.₄O₁.₈ on GaN", "family": "amorphous insulators on GaN and silicon carbide", "design": {"channel": "GaN", "host": "Hf", "guest": "Al", "share": 0.4, "nitrogen": 0}, "what": "one periodic stack of amorphous Hf₀.₆Al₀.₄O₁.₈ and GaN(0001), with two interfaces", "formula": "Al16Ga120Hf24H18N120O81", "method": "Quenched from the melt with the learned potential PET-MAD, and partly relaxed in r²SCAN with the channel's inner planes held. The barriers use this stack's line-up, HSE06 edges for the channel, and dielectric-dependent PBE0 edges for the vibrating glass. The channel is two mirrored halves, whose backs are capped with hydrogen and face each other across a gap.", "check_against_measurements": {"summary": "Barriers for holes were compared with 18 photoemission values from three groups, mostly of simple oxides on GaN. A change of insulator within one group's values was 0.63 eV off, against 1.03 eV for predicting no change, but among the metal oxides alone it was hardly better than predicting no change. Barriers for electrons failed the same check (1.6 eV off, no better than no change), and oxynitrides, the interface's own dipole and the other properties are unchecked.", "properties": {"barrier for holes": {"bar": "missed, with an error in a change of 0.63 eV, where 0.5 was allowed and predicting no change gives 1.03", "least_change_taken_as_resolved": "0.65 eV"}}, "failed": {"barrier for electrons": "an error in a change of 1.63 eV, against a bar of 0.50 and 1.60 for predicting no change"}}, "known_limit": "Against 12 measured cases on GaN and SiC, ten of this method's conduction edges were within about 0.8 eV, as often high as low. MgO's was about 3 eV too low, and that of an oxide of Al and Ti 1.5 eV too high. So a change in the barrier for electrons between insulators was no better than predicting none.", "caveats": ["By our own rule, a cell is partly crystallised if its cations' strongest Bragg peak is over half a perfect crystal's. Glassy ones have 0.15 to 0.4 of it, and some lie between.", "The hybrid's gaps of these glasses can miss those of real films by about 2 eV either way. Silica's is 9.9 eV against a measured 8.9 (Afanas'ev and Stesmans, 2000), and MgO's barriers on GaN are 2.3 eV for holes and 0.1 for electrons, against a measured 1.2 and 2.8 (Supardan and colleagues, 2019)."], "against_photoemission": "This very pair wasn't compared. In the check's HfO₂ on GaN, the barrier for holes is 0.31 eV above the median of 2 series of measurements (whose values span 1.3 eV). This design may miss by another amount.", "quench_ps": 13.8, "partly_crystallised": false, "strongest_bragg_peak_of_the_cations": 0.372, "barriers_ev": {"electrons": 2.085, "holes": 1.349}, "r2scan_gap_at_one_k_point_ev": 2.388, "largest_force_left_ev_angstrom": 0.108, "structure_from_learned_potential": {"lattice_angstrom": [[9.567, 5.524, 0.0], [-9.567, 5.524, 0.0], [0.0, 0.0, 45.244]], "sites_fractional": [["Ga", 0.0002, 0.5001, 0.6213], ["Ga", 0.1645, 0.8307, 0.6186], ["Ga", 0.0016, 0.9962, 0.6195], ["Ga", 0.1591, 0.3323, 0.62], ["Ga", 0.3346, 0.6711, 0.6207], ["Ga", 0.3315, 0.1689, 0.6186], ["Ga", 0.5041, 0.5025, 0.6199], ["Ga", 0.6643, 0.8291, 0.6219], ["Ga", 0.5014, 0.0011, 0.6204], ["Ga", 0.6587, 0.3288, 0.6194], ["Ga", 0.8356, 0.6654, 0.6177], ["Ga", 0.8312, 0.1698, 0.6208], ["N", 0.1665, 0.6643, 0.6055], ["N", 0.3334, 0.0006, 0.6069], ["N", 0.163, 0.1667, 0.6053], ["N", 0.3328, 0.5006, 0.6084], ["N", 0.5023, 0.8344, 0.6062], ["N", 0.497, 0.335, 0.6045], ["N", 0.6681, 0.6684, 0.6055], ["N", 0.8322, 0.9993, 0.6088], ["N", 0.6648, 0.1657, 0.6052], ["N", 0.8308, 0.4947, 0.6067], ["N", 0.0001, 0.8326, 0.6041], ["N", 0.9958, 0.334, 0.6053], ["Ga", 0.1666, 0.6658, 0.5627], ["Ga", 0.3338, 0.0001, 0.563], ["Ga", 0.1661, 0.1668, 0.5625], ["Ga", 0.3333, 0.5001, 0.5636], ["Ga", 0.5007, 0.8336, 0.563], ["Ga", 0.5, 0.3339, 0.5621], ["Ga", 0.6667, 0.6672, 0.5625], ["Ga", 0.8328, 0.9998, 0.5638], ["Ga", 0.6666, 0.1665, 0.5626], ["Ga", 0.8333, 0.4986, 0.563], ["Ga", 0.0001, 0.8336, 0.5618], ["Ga", 0.9992, 0.3336, 0.5627], ["N", 0.0, 0.5, 0.5486], ["N", 0.1667, 0.8333, 0.5486], ["N", 0.0, 0.0, 0.5486], ["N", 0.1667, 0.3333, 0.5486], ["N", 0.3333, 0.6667, 0.5486], ["N", 0.3333, 0.1667, 0.5486], ["N", 0.5, 0.5, 0.5486], ["N", 0.6667, 0.8333, 0.5486], ["N", 0.5, 0.0, 0.5486], ["N", 0.6667, 0.3333, 0.5486], ["N", 0.8333, 0.6667, 0.5486], ["N", 0.8333, 0.1667, 0.5486], ["Ga", 0.0, 0.5, 0.5053], ["Ga", 0.1667, 0.8333, 0.5053], ["Ga", 0.0, 0.0, 0.5053], ["Ga", 0.1667, 0.3333, 0.5053], ["Ga", 0.3333, 0.6667, 0.5053], ["Ga", 0.3333, 0.1667, 0.5053], ["Ga", 0.5, 0.5, 0.5053], ["Ga", 0.6667, 0.8333, 0.5053], ["Ga", 0.5, 0.0, 0.5053], ["Ga", 0.6667, 0.3333, 0.5053], ["Ga", 0.8333, 0.6667, 0.5053], ["Ga", 0.8333, 0.1667, 0.5053], ["N", 0.1667, 0.6667, 0.4912], ["N", 0.3333, 1.0, 0.4912], ["N", 0.1667, 0.1667, 0.4912], ["N", 0.3333, 0.5, 0.4912], ["N", 0.5, 0.8333, 0.4912], ["N", 0.5, 0.3333, 0.4912], ["N", 0.6667, 0.6667, 0.4912], ["N", 0.8333, 1.0, 0.4912], ["N", 0.6667, 0.1667, 0.4912], ["N", 0.8333, 0.5, 0.4912], ["N", 0.0, 0.8333, 0.4912], ["N", 1.0, 0.3333, 0.4912], ["Ga", 0.1667, 0.6667, 0.4479], ["Ga", 0.3333, 1.0, 0.4479], ["Ga", 0.1667, 0.1667, 0.4479], ["Ga", 0.3333, 0.5, 0.4479], ["Ga", 0.5, 0.8333, 0.4479], ["Ga", 0.5, 0.3333, 0.4479], ["Ga", 0.6667, 0.6667, 0.4479], ["Ga", 0.8333, 1.0, 0.4479], ["Ga", 0.6667, 0.1667, 0.4479], ["Ga", 0.8333, 0.5, 0.4479], ["Ga", 0.0, 0.8333, 0.4479], ["Ga", 1.0, 0.3333, 0.4479], ["N", 0.0, 0.5, 0.4338], ["N", 0.1667, 0.8333, 0.4338], ["N", 0.0, 0.0, 0.4338], ["N", 0.1667, 0.3333, 0.4338], ["N", 0.3333, 0.6667, 0.4338], ["N", 0.3333, 0.1667, 0.4338], ["N", 0.5, 0.5, 0.4338], ["N", 0.6667, 0.8333, 0.4338], ["N", 0.5, 0.0, 0.4338], ["N", 0.6667, 0.3333, 0.4338], ["N", 0.8333, 0.6667, 0.4338], ["N", 0.8333, 0.1667, 0.4338], ["Ga", 0.0, 0.5, 0.3905], ["Ga", 0.1667, 0.8333, 0.3905], ["Ga", 0.0, 0.0, 0.3905], ["Ga", 0.1667, 0.3333, 0.3905], ["Ga", 0.3333, 0.6667, 0.3905], ["Ga", 0.3333, 0.1667, 0.3905], ["Ga", 0.5, 0.5, 0.3905], ["Ga", 0.6667, 0.8333, 0.3905], ["Ga", 0.5, 0.0, 0.3905], ["Ga", 0.6667, 0.3333, 0.3905], ["Ga", 0.8333, 0.6667, 0.3905], ["Ga", 0.8333, 0.1667, 0.3905], ["N", 0.1667, 0.6667, 0.3764], ["N", 0.3333, 1.0, 0.3764], ["N", 0.1667, 0.1667, 0.3764], ["N", 0.3333, 0.5, 0.3764], ["N", 0.5, 0.8333, 0.3764], ["N", 0.5, 0.3333, 0.3764], ["N", 0.6667, 0.6667, 0.3764], ["N", 0.8333, 1.0, 0.3764], ["N", 0.6667, 0.1667, 0.3764], ["N", 0.8333, 0.5, 0.3764], ["N", 0.0, 0.8333, 0.3764], ["N", 1.0, 0.3333, 0.3764], ["H", 0.3333, 1.0, 0.3538], ["H", 0.1667, 0.1667, 0.3538], ["H", 0.3333, 0.5, 0.3538], ["H", 0.5, 0.8333, 0.3538], ["H", 0.6667, 0.6667, 0.3538], ["H", 0.6667, 0.1667, 0.3538], ["H", 0.8333, 0.5, 0.3538], ["H", 0.0, 0.8333, 0.3538], ["H", 1.0, 0.3333, 0.3538], ["Ga", 0.0009, 0.4972, 0.0026], ["Ga", 0.166, 0.8302, 0.9991], ["Ga", 0.9983, 0.9938, 0.0022], ["Ga", 0.1635, 0.3296, 0.0016], ["Ga", 0.3295, 0.6578, 0.0007], ["Ga", 0.3354, 0.1696, 0.9958], ["Ga", 0.4963, 0.4959, 0.0008], ["Ga", 0.665, 0.8287, 0.0001], ["Ga", 0.5073, 0.9972, 0.9973], ["Ga", 0.6664, 0.3297, 0.9995], ["Ga", 0.832, 0.665, 0.004], ["Ga", 0.8395, 0.1635, 0.9994], ["N", 0.1676, 0.6669, 0.0147], ["N", 0.3366, 0.9998, 0.0105], ["N", 0.1667, 0.1626, 0.0138], ["N", 0.3305, 0.4944, 0.0155], ["N", 0.4966, 0.8262, 0.0135], ["N", 0.4996, 0.3307, 0.0136], ["N", 0.6629, 0.6626, 0.0149], ["N", 0.8312, 0.9936, 0.0149], ["N", 0.6709, 0.1647, 0.0134], ["N", 0.8333, 0.4971, 0.0155], ["N", 0.0028, 0.8304, 0.0155], ["N", 0.9987, 0.3306, 0.0152], ["Ga", 0.1672, 0.6673, 0.0576], ["Ga", 0.3345, 0.0008, 0.0556], ["Ga", 0.1678, 0.1664, 0.057], ["Ga", 0.3332, 0.4996, 0.0579], ["Ga", 0.4996, 0.8328, 0.0568], ["Ga", 0.4998, 0.3326, 0.0568], ["Ga", 0.6655, 0.6663, 0.0578], ["Ga", 0.8328, 0.9992, 0.0576], ["Ga", 0.6674, 0.1664, 0.0566], ["Ga", 0.8328, 0.4987, 0.058], ["Ga", 0.0012, 0.8333, 0.0582], ["Ga", 0.9995, 0.3324, 0.0579], ["N", 0.0, 0.5, 0.0715], ["N", 0.1667, 0.8333, 0.0715], ["N", 0.0, 0.0, 0.0715], ["N", 0.1667, 0.3333, 0.0715], ["N", 0.3333, 0.6667, 0.0715], ["N", 0.3333, 0.1667, 0.0715], ["N", 0.5, 0.5, 0.0715], ["N", 0.6667, 0.8333, 0.0715], ["N", 0.5, 0.0, 0.0715], ["N", 0.6667, 0.3333, 0.0715], ["N", 0.8333, 0.6667, 0.0715], ["N", 0.8333, 0.1667, 0.0715], ["Ga", 0.0, 0.5, 0.1148], ["Ga", 0.1667, 0.8333, 0.1148], ["Ga", 0.0, 0.0, 0.1148], ["Ga", 0.1667, 0.3333, 0.1148], ["Ga", 0.3333, 0.6667, 0.1148], ["Ga", 0.3333, 0.1667, 0.1148], ["Ga", 0.5, 0.5, 0.1148], ["Ga", 0.6667, 0.8333, 0.1148], ["Ga", 0.5, 0.0, 0.1148], ["Ga", 0.6667, 0.3333, 0.1148], ["Ga", 0.8333, 0.6667, 0.1148], ["Ga", 0.8333, 0.1667, 0.1148], ["N", 0.1667, 0.6667, 0.129], ["N", 0.3333, 1.0, 0.129], ["N", 0.1667, 0.1667, 0.129], ["N", 0.3333, 0.5, 0.129], ["N", 0.5, 0.8333, 0.129], ["N", 0.5, 0.3333, 0.129], ["N", 0.6667, 0.6667, 0.129], ["N", 0.8333, 1.0, 0.129], ["N", 0.6667, 0.1667, 0.129], ["N", 0.8333, 0.5, 0.129], ["N", 0.0, 0.8333, 0.129], ["N", 1.0, 0.3333, 0.129], ["Ga", 0.1667, 0.6667, 0.1722], ["Ga", 0.3333, 1.0, 0.1722], ["Ga", 0.1667, 0.1667, 0.1722], ["Ga", 0.3333, 0.5, 0.1722], ["Ga", 0.5, 0.8333, 0.1722], ["Ga", 0.5, 0.3333, 0.1722], ["Ga", 0.6667, 0.6667, 0.1722], ["Ga", 0.8333, 1.0, 0.1722], ["Ga", 0.6667, 0.1667, 0.1722], ["Ga", 0.8333, 0.5, 0.1722], ["Ga", 0.0, 0.8333, 0.1722], ["Ga", 1.0, 0.3333, 0.1722], ["N", 0.0, 0.5, 0.1864], ["N", 0.1667, 0.8333, 0.1864], ["N", 0.0, 0.0, 0.1864], ["N", 0.1667, 0.3333, 0.1864], ["N", 0.3333, 0.6667, 0.1864], ["N", 0.3333, 0.1667, 0.1864], ["N", 0.5, 0.5, 0.1864], ["N", 0.6667, 0.8333, 0.1864], ["N", 0.5, 0.0, 0.1864], ["N", 0.6667, 0.3333, 0.1864], ["N", 0.8333, 0.6667, 0.1864], ["N", 0.8333, 0.1667, 0.1864], ["Ga", 0.0, 0.5, 0.2296], ["Ga", 0.1667, 0.8333, 0.2296], ["Ga", 0.0, 0.0, 0.2296], ["Ga", 0.1667, 0.3333, 0.2296], ["Ga", 0.3333, 0.6667, 0.2296], ["Ga", 0.3333, 0.1667, 0.2296], ["Ga", 0.5, 0.5, 0.2296], ["Ga", 0.6667, 0.8333, 0.2296], ["Ga", 0.5, 0.0, 0.2296], ["Ga", 0.6667, 0.3333, 0.2296], ["Ga", 0.8333, 0.6667, 0.2296], ["Ga", 0.8333, 0.1667, 0.2296], ["N", 0.1667, 0.6667, 0.2438], ["N", 0.3333, 1.0, 0.2438], ["N", 0.1667, 0.1667, 0.2438], ["N", 0.3333, 0.5, 0.2438], ["N", 0.5, 0.8333, 0.2438], ["N", 0.5, 0.3333, 0.2438], ["N", 0.6667, 0.6667, 0.2438], ["N", 0.8333, 1.0, 0.2438], ["N", 0.6667, 0.1667, 0.2438], ["N", 0.8333, 0.5, 0.2438], ["N", 0.0, 0.8333, 0.2438], ["N", 1.0, 0.3333, 0.2438], ["H", 0.3333, 1.0, 0.2663], ["H", 0.1667, 0.1667, 0.2663], ["H", 0.3333, 0.5, 0.2663], ["H", 0.5, 0.8333, 0.2663], ["H", 0.6667, 0.6667, 0.2663], ["H", 0.6667, 0.1667, 0.2663], ["H", 0.8333, 0.5, 0.2663], ["H", 0.0, 0.8333, 0.2663], ["H", 1.0, 0.3333, 0.2663], ["O", 0.1355, 0.8033, 0.6584], ["Hf", 0.5249, 0.8584, 0.689], ["O", 0.1012, 0.8052, 0.802], ["O", 0.5642, 0.3006, 0.8156], ["O", 0.9762, 0.8967, 0.7562], ["O", 0.0846, 0.8086, 0.8688], ["O", 0.6257, 0.8476, 0.8987], ["O", 0.5506, 0.5087, 0.6603], ["O", 0.1709, 0.0854, 0.7216], ["O", 0.5963, 0.2835, 0.6582], ["O", 0.5152, 0.2828, 0.7112], ["O", 0.1209, 0.9966, 0.9111], ["O", 0.3427, 0.0869, 0.7682], ["Al", 0.0718, 0.4411, 0.8241], ["O", 0.7112, 0.1592, 0.9106], ["Hf", 0.8077, 0.8934, 0.8731], ["O", 0.6845, 0.157, 0.8454], ["O", 0.8509, 0.8201, 0.6999], ["Hf", 0.3551, 0.2313, 0.7398], ["O", 0.7185, 0.6827, 0.7763], ["O", 0.1569, 0.3301, 0.9609], ["Hf", 0.6041, 0.6641, 0.9297], ["O", 0.8166, 0.5095, 0.8081], ["O", 0.6766, 0.8222, 0.9588], ["Hf", 0.1463, 0.1686, 0.6824], ["Hf", 0.292, 0.4269, 0.7899], ["Al", 0.4772, 0.3381, 0.6761], ["O", 0.4597, 0.7793, 0.7906], ["O", 0.847, 0.6808, 0.658], ["O", 0.4134, 0.1729, 0.8983], ["O", 0.3543, 0.9753, 0.8301], ["Al", 0.4175, 0.2991, 0.9232], ["Al", 0.101, 0.1692, 0.8287], ["O", 0.5326, 0.0107, 0.6611], ["Al", 0.5275, 0.729, 0.8203], ["O", 0.9952, 0.5097, 0.9612], ["O", 0.5728, 0.7873, 0.7285], ["Hf", 0.0172, 0.0976, 0.7516], ["O", 0.1625, 0.3561, 0.8335], ["Al", 0.9945, 0.819, 0.6791], ["O", 0.8881, 0.3263, 0.8167], ["Hf", 0.9755, 0.685, 0.8356], ["O", 0.3957, 0.7235, 0.8453], ["Al", 0.8385, 0.5061, 0.9506], ["O", 0.1968, 0.2999, 0.7519], ["O", 0.0812, 0.7772, 0.7097], ["Hf", 0.9032, 0.4216, 0.7727], ["Hf", 0.7599, 0.5472, 0.8857], ["O", 0.2676, 0.3211, 0.9157], ["Hf", 0.7569, 0.7871, 0.7391], ["O", 0.8011, 0.7543, 0.9085], ["Hf", 0.3926, 0.7531, 0.8887], ["O", 0.6383, 0.7886, 0.6638], ["O", 0.0127, 0.9726, 0.9613], ["Hf", 0.0998, 0.8041, 0.7552], ["O", 0.5833, 0.474, 0.9134], ["O", 0.3285, 0.357, 0.7023], ["O", 0.8061, 0.7063, 0.8545], ["O", 0.7102, 0.4028, 0.7582], ["Al", 0.7361, 0.1025, 0.7443], ["O", 0.415, 0.6062, 0.9131], ["O", 0.2138, 0.1047, 0.8465], ["O", 0.3242, 0.2067, 0.6585], ["Hf", 0.7869, 0.0873, 0.8174], ["Al", 0.1535, 0.6441, 0.9437], ["O", 0.4519, 0.3909, 0.7677], ["Al", 0.2552, 0.439, 0.7249], ["O", 0.9734, 0.1254, 0.7953], ["O", 0.5654, 0.9955, 0.9599], ["O", 0.1043, 0.2999, 0.6595], ["O", 0.4851, 0.5535, 0.8125], ["O", 0.8858, 0.1395, 0.9606], ["Hf", 0.6331, 0.491, 0.7901], ["O", 0.9367, 0.0645, 0.8493], ["O", 0.3464, 0.7152, 0.6611], ["Hf", 0.1769, 0.6798, 0.6867], ["O", 0.6453, 0.3482, 0.8698], ["Al", 0.3042, 0.4717, 0.9414], ["O", 0.0374, 0.9859, 0.6601], ["O", 0.6884, 0.0858, 0.7818], ["O", 0.026, 0.5079, 0.6624], ["O", 0.0078, 0.1869, 0.7093], ["Hf", 0.5785, 0.1485, 0.8831], ["Al", 0.6568, 0.1822, 0.6792], ["Hf", 0.9869, 0.8134, 0.9335], ["O", 0.8115, 0.9938, 0.7446], ["O", 0.4699, 0.5178, 0.9607], ["O", 0.41, 0.9445, 0.8861], ["Al", 0.7012, 0.666, 0.6783], ["O", 0.21, 0.6708, 0.9073], ["Al", 0.746, 0.3524, 0.8361], ["O", 0.125, 0.618, 0.8315], ["Hf", 0.3681, 0.1457, 0.8103], ["O", 0.9027, 0.0407, 0.909], ["O", 0.6843, 0.8768, 0.8345], ["Hf", 0.9599, 0.3325, 0.6916], ["Hf", 0.2434, 0.9954, 0.8777], ["O", 0.3507, 0.7809, 0.7142], ["O", 0.3489, 0.5634, 0.7521], ["O", 0.9065, 0.5951, 0.9168], ["Hf", 0.0812, 0.148, 0.9346], ["O", 0.8135, 0.1994, 0.6608], ["O", 0.8355, 0.6625, 0.9631], ["Hf", 0.2882, 0.7891, 0.8109], ["O", 0.6371, 0.0629, 0.711], ["O", 0.6879, 0.3582, 0.9599], ["Al", 0.693, 0.4203, 0.7202], ["O", 0.885, 0.504, 0.8595], ["O", 0.1386, 0.7918, 0.9566], ["Al", 0.4056, 0.7443, 0.751], ["O", 0.2791, 0.611, 0.9608], ["O", 0.2436, 0.2274, 0.8012], ["O", 0.6822, 0.5729, 0.713], ["O", 0.8824, 0.2781, 0.7429], ["O", 0.3345, 0.2019, 0.9563], ["O", 0.2758, 0.7936, 0.7659], ["O", 0.9857, 0.603, 0.7547], ["Hf", 0.7212, 0.0171, 0.9352], ["O", 0.7829, 0.352, 0.6996], ["O", 0.1443, 0.4929, 0.709], ["O", 0.1182, 0.4644, 0.7861]]}, "structure_after_r2scan": {"lattice_angstrom": [[9.567, 5.524, 0.0], [-9.567, 5.524, 0.0], [0.0, 0.0, 45.244]], "sites_fractional": [["Ga", 0.0017, 0.5029, 0.6214], ["Ga", 0.1656, 0.8333, 0.6187], ["Ga", 0.0029, 0.9987, 0.6197], ["Ga", 0.1604, 0.3346, 0.62], ["Ga", 0.336, 0.6743, 0.6209], ["Ga", 0.3329, 0.1716, 0.6188], ["Ga", 0.5054, 0.505, 0.62], ["Ga", 0.6654, 0.8315, 0.6221], ["Ga", 0.503, 0.0037, 0.6205], ["Ga", 0.6598, 0.3313, 0.6196], ["Ga", 0.8365, 0.6678, 0.6179], ["Ga", 0.8327, 0.173, 0.621], ["N", 0.1678, 0.667, 0.6055], ["N", 0.3349, 0.0032, 0.607], ["N", 0.1643, 0.169, 0.6054], ["N", 0.334, 0.5033, 0.6084], ["N", 0.5039, 0.8371, 0.6063], ["N", 0.4983, 0.3374, 0.6045], ["N", 0.6693, 0.671, 0.6055], ["N", 0.8335, 0.002, 0.6089], ["N", 0.6662, 0.1685, 0.6052], ["N", 0.832, 0.4973, 0.6068], ["N", 0.0012, 0.8349, 0.6042], ["N", 0.9972, 0.3366, 0.6054], ["Ga", 0.1666, 0.666, 0.5628], ["Ga", 0.334, 0.0005, 0.5631], ["Ga", 0.1662, 0.1671, 0.5626], ["Ga", 0.3334, 0.5004, 0.5637], ["Ga", 0.5008, 0.8339, 0.5632], ["Ga", 0.5001, 0.3341, 0.5622], ["Ga", 0.6668, 0.6676, 0.5626], ["Ga", 0.8329, 0.0002, 0.564], ["Ga", 0.6667, 0.1668, 0.5627], ["Ga", 0.8335, 0.4989, 0.5632], ["Ga", 0.0003, 0.8338, 0.5619], ["Ga", 0.9992, 0.3339, 0.5628], ["N", 0.0, 0.5, 0.5486], ["N", 0.1667, 0.8333, 0.5486], ["N", 0.0, 0.0, 0.5486], ["N", 0.1667, 0.3333, 0.5486], ["N", 0.3333, 0.6667, 0.5486], ["N", 0.3333, 0.1667, 0.5486], ["N", 0.5, 0.5, 0.5486], ["N", 0.6667, 0.8333, 0.5486], ["N", 0.5, 0.0, 0.5486], ["N", 0.6667, 0.3333, 0.5486], ["N", 0.8333, 0.6667, 0.5486], ["N", 0.8333, 0.1667, 0.5486], ["Ga", 0.0, 0.5, 0.5053], ["Ga", 0.1667, 0.8333, 0.5053], ["Ga", 0.0, 0.0, 0.5053], ["Ga", 0.1667, 0.3333, 0.5053], ["Ga", 0.3333, 0.6667, 0.5053], ["Ga", 0.3333, 0.1667, 0.5053], ["Ga", 0.5, 0.5, 0.5053], ["Ga", 0.6667, 0.8333, 0.5053], ["Ga", 0.5, 0.0, 0.5053], ["Ga", 0.6667, 0.3333, 0.5053], ["Ga", 0.8333, 0.6667, 0.5053], ["Ga", 0.8333, 0.1667, 0.5053], ["N", 0.1667, 0.6667, 0.4912], ["N", 0.3333, 1.0, 0.4912], ["N", 0.1667, 0.1667, 0.4912], ["N", 0.3333, 0.5, 0.4912], ["N", 0.5, 0.8333, 0.4912], ["N", 0.5, 0.3333, 0.4912], ["N", 0.6667, 0.6667, 0.4912], ["N", 0.8333, 1.0, 0.4912], ["N", 0.6667, 0.1667, 0.4912], ["N", 0.8333, 0.5, 0.4912], ["N", 0.0, 0.8333, 0.4912], ["N", 1.0, 0.3333, 0.4912], ["Ga", 0.1667, 0.6667, 0.4479], ["Ga", 0.3333, 1.0, 0.4479], ["Ga", 0.1667, 0.1667, 0.4479], ["Ga", 0.3333, 0.5, 0.4479], ["Ga", 0.5, 0.8333, 0.4479], ["Ga", 0.5, 0.3333, 0.4479], ["Ga", 0.6667, 0.6667, 0.4479], ["Ga", 0.8333, 1.0, 0.4479], ["Ga", 0.6667, 0.1667, 0.4479], ["Ga", 0.8333, 0.5, 0.4479], ["Ga", 0.0, 0.8333, 0.4479], ["Ga", 1.0, 0.3333, 0.4479], ["N", 0.0, 0.5, 0.4338], ["N", 0.1667, 0.8333, 0.4338], ["N", 0.0, 0.0, 0.4338], ["N", 0.1667, 0.3333, 0.4338], ["N", 0.3333, 0.6667, 0.4338], ["N", 0.3333, 0.1667, 0.4338], ["N", 0.5, 0.5, 0.4338], ["N", 0.6667, 0.8333, 0.4338], ["N", 0.5, 0.0, 0.4338], ["N", 0.6667, 0.3333, 0.4338], ["N", 0.8333, 0.6667, 0.4338], ["N", 0.8333, 0.1667, 0.4338], ["Ga", 0.0, 0.5, 0.3905], ["Ga", 0.1667, 0.8333, 0.3905], ["Ga", 0.0, 0.0, 0.3905], ["Ga", 0.1667, 0.3333, 0.3905], ["Ga", 0.3333, 0.6667, 0.3905], ["Ga", 0.3333, 0.1667, 0.3905], ["Ga", 0.5, 0.5, 0.3905], ["Ga", 0.6667, 0.8333, 0.3905], ["Ga", 0.5, 0.0, 0.3905], ["Ga", 0.6667, 0.3333, 0.3905], ["Ga", 0.8333, 0.6667, 0.3905], ["Ga", 0.8333, 0.1667, 0.3905], ["N", 0.1667, 0.6667, 0.3764], ["N", 0.3333, 1.0, 0.3764], ["N", 0.1667, 0.1667, 0.3764], ["N", 0.3333, 0.5, 0.3764], ["N", 0.5, 0.8333, 0.3764], ["N", 0.5, 0.3333, 0.3764], ["N", 0.6667, 0.6667, 0.3764], ["N", 0.8333, 1.0, 0.3764], ["N", 0.6667, 0.1667, 0.3764], ["N", 0.8333, 0.5, 0.3764], ["N", 0.0, 0.8333, 0.3764], ["N", 1.0, 0.3333, 0.3764], ["H", 0.3333, 1.0, 0.3538], ["H", 0.1667, 0.1667, 0.3538], ["H", 0.3333, 0.5, 0.3538], ["H", 0.5, 0.8333, 0.3538], ["H", 0.6667, 0.6667, 0.3538], ["H", 0.6667, 0.1667, 0.3538], ["H", 0.8333, 0.5, 0.3538], ["H", 0.0, 0.8333, 0.3538], ["H", 1.0, 0.3333, 0.3538], ["Ga", 0.0009, 0.4985, 0.0023], ["Ga", 0.1664, 0.8315, 0.999], ["Ga", 0.9989, 0.9956, 0.0018], ["Ga", 0.1641, 0.3311, 0.0015], ["Ga", 0.3297, 0.6593, 0.0006], ["Ga", 0.3361, 0.1713, 0.9956], ["Ga", 0.4969, 0.4976, 0.0007], ["Ga", 0.6657, 0.8304, 0.0], ["Ga", 0.5074, 0.9987, 0.997], ["Ga", 0.667, 0.3314, 0.9991], ["Ga", 0.8321, 0.667, 0.0035], ["Ga", 0.8397, 0.1648, 0.9994], ["N", 0.1676, 0.6679, 0.0146], ["N", 0.3369, 0.0012, 0.0103], ["N", 0.1674, 0.1641, 0.0136], ["N", 0.331, 0.4959, 0.0154], ["N", 0.4972, 0.8278, 0.0134], ["N", 0.5003, 0.3322, 0.0134], ["N", 0.6635, 0.6641, 0.0148], ["N", 0.8322, 0.9951, 0.0148], ["N", 0.6712, 0.1661, 0.0132], ["N", 0.8338, 0.4992, 0.0152], ["N", 0.0031, 0.8319, 0.0151], ["N", 0.9993, 0.3323, 0.015], ["Ga", 0.1671, 0.6675, 0.0576], ["Ga", 0.3345, 0.001, 0.0555], ["Ga", 0.1678, 0.1666, 0.0569], ["Ga", 0.3331, 0.4997, 0.0579], ["Ga", 0.4996, 0.8329, 0.0567], ["Ga", 0.4998, 0.3327, 0.0566], ["Ga", 0.6655, 0.6664, 0.0577], ["Ga", 0.8329, 0.9994, 0.0576], ["Ga", 0.6674, 0.1667, 0.0565], ["Ga", 0.8328, 0.499, 0.0578], ["Ga", 0.0012, 0.8334, 0.0579], ["Ga", 0.9995, 0.3327, 0.0578], ["N", 0.0, 0.5, 0.0715], ["N", 0.1667, 0.8333, 0.0715], ["N", 0.0, 0.0, 0.0715], ["N", 0.1667, 0.3333, 0.0715], ["N", 0.3333, 0.6667, 0.0715], ["N", 0.3333, 0.1667, 0.0715], ["N", 0.5, 0.5, 0.0715], ["N", 0.6667, 0.8333, 0.0715], ["N", 0.5, 0.0, 0.0715], ["N", 0.6667, 0.3333, 0.0715], ["N", 0.8333, 0.6667, 0.0715], ["N", 0.8333, 0.1667, 0.0715], ["Ga", 0.0, 0.5, 0.1148], ["Ga", 0.1667, 0.8333, 0.1148], ["Ga", 0.0, 0.0, 0.1148], ["Ga", 0.1667, 0.3333, 0.1148], ["Ga", 0.3333, 0.6667, 0.1148], ["Ga", 0.3333, 0.1667, 0.1148], ["Ga", 0.5, 0.5, 0.1148], ["Ga", 0.6667, 0.8333, 0.1148], ["Ga", 0.5, 0.0, 0.1148], ["Ga", 0.6667, 0.3333, 0.1148], ["Ga", 0.8333, 0.6667, 0.1148], ["Ga", 0.8333, 0.1667, 0.1148], ["N", 0.1667, 0.6667, 0.129], ["N", 0.3333, 1.0, 0.129], ["N", 0.1667, 0.1667, 0.129], ["N", 0.3333, 0.5, 0.129], ["N", 0.5, 0.8333, 0.129], ["N", 0.5, 0.3333, 0.129], ["N", 0.6667, 0.6667, 0.129], ["N", 0.8333, 1.0, 0.129], ["N", 0.6667, 0.1667, 0.129], ["N", 0.8333, 0.5, 0.129], ["N", 0.0, 0.8333, 0.129], ["N", 1.0, 0.3333, 0.129], ["Ga", 0.1667, 0.6667, 0.1722], ["Ga", 0.3333, 1.0, 0.1722], ["Ga", 0.1667, 0.1667, 0.1722], ["Ga", 0.3333, 0.5, 0.1722], ["Ga", 0.5, 0.8333, 0.1722], ["Ga", 0.5, 0.3333, 0.1722], ["Ga", 0.6667, 0.6667, 0.1722], ["Ga", 0.8333, 1.0, 0.1722], ["Ga", 0.6667, 0.1667, 0.1722], ["Ga", 0.8333, 0.5, 0.1722], ["Ga", 0.0, 0.8333, 0.1722], ["Ga", 1.0, 0.3333, 0.1722], ["N", 0.0, 0.5, 0.1864], ["N", 0.1667, 0.8333, 0.1864], ["N", 0.0, 0.0, 0.1864], ["N", 0.1667, 0.3333, 0.1864], ["N", 0.3333, 0.6667, 0.1864], ["N", 0.3333, 0.1667, 0.1864], ["N", 0.5, 0.5, 0.1864], ["N", 0.6667, 0.8333, 0.1864], ["N", 0.5, 0.0, 0.1864], ["N", 0.6667, 0.3333, 0.1864], ["N", 0.8333, 0.6667, 0.1864], ["N", 0.8333, 0.1667, 0.1864], ["Ga", 0.0, 0.5, 0.2296], ["Ga", 0.1667, 0.8333, 0.2296], ["Ga", 0.0, 0.0, 0.2296], ["Ga", 0.1667, 0.3333, 0.2296], ["Ga", 0.3333, 0.6667, 0.2296], ["Ga", 0.3333, 0.1667, 0.2296], ["Ga", 0.5, 0.5, 0.2296], ["Ga", 0.6667, 0.8333, 0.2296], ["Ga", 0.5, 0.0, 0.2296], ["Ga", 0.6667, 0.3333, 0.2296], ["Ga", 0.8333, 0.6667, 0.2296], ["Ga", 0.8333, 0.1667, 0.2296], ["N", 0.1667, 0.6667, 0.2438], ["N", 0.3333, 1.0, 0.2438], ["N", 0.1667, 0.1667, 0.2438], ["N", 0.3333, 0.5, 0.2438], ["N", 0.5, 0.8333, 0.2438], ["N", 0.5, 0.3333, 0.2438], ["N", 0.6667, 0.6667, 0.2438], ["N", 0.8333, 1.0, 0.2438], ["N", 0.6667, 0.1667, 0.2438], ["N", 0.8333, 0.5, 0.2438], ["N", 0.0, 0.8333, 0.2438], ["N", 1.0, 0.3333, 0.2438], ["H", 0.3333, 1.0, 0.2663], ["H", 0.1667, 0.1667, 0.2663], ["H", 0.3333, 0.5, 0.2663], ["H", 0.5, 0.8333, 0.2663], ["H", 0.6667, 0.6667, 0.2663], ["H", 0.6667, 0.1667, 0.2663], ["H", 0.8333, 0.5, 0.2663], ["H", 0.0, 0.8333, 0.2663], ["H", 1.0, 0.3333, 0.2663], ["O", 0.1378, 0.8076, 0.6584], ["Hf", 0.5284, 0.8649, 0.6893], ["O", 0.1091, 0.8192, 0.8021], ["O", 0.5697, 0.3077, 0.8158], ["O", 0.9798, 0.9056, 0.7564], ["O", 0.087, 0.8154, 0.8691], ["O", 0.6276, 0.8526, 0.8987], ["O", 0.553, 0.5133, 0.6602], ["O", 0.1744, 0.091, 0.7217], ["O", 0.5988, 0.2886, 0.6584], ["O", 0.5183, 0.2882, 0.7114], ["O", 0.1254, 0.0031, 0.9108], ["O", 0.3398, 0.0907, 0.7688], ["Al", 0.0765, 0.4505, 0.824], ["O", 0.7135, 0.1639, 0.9103], ["Hf", 0.8109, 0.9005, 0.8729], ["O", 0.6905, 0.1654, 0.8453], ["O", 0.8546, 0.825, 0.7001], ["Hf", 0.3583, 0.237, 0.74], ["O", 0.7236, 0.6899, 0.7759], ["O", 0.1595, 0.3333, 0.9608], ["Hf", 0.6076, 0.6683, 0.9297], ["O", 0.8214, 0.5185, 0.8081], ["O", 0.6781, 0.8261, 0.9589], ["Hf", 0.1492, 0.1731, 0.6826], ["Hf", 0.2971, 0.437, 0.79], ["Al", 0.479, 0.3435, 0.6764], ["O", 0.4626, 0.7848, 0.7907], ["O", 0.849, 0.6864, 0.6581], ["O", 0.4167, 0.1803, 0.8975], ["O", 0.3603, 0.9866, 0.8307], ["Al", 0.4206, 0.3039, 0.923], ["Al", 0.1059, 0.179, 0.8289], ["O", 0.5368, 0.0163, 0.6611], ["Al", 0.5305, 0.7368, 0.8207], ["O", 0.9951, 0.5133, 0.961], ["O", 0.5779, 0.7978, 0.7289], ["Hf", 0.0214, 0.1066, 0.7519], ["O", 0.1656, 0.3649, 0.8338], ["Al", 0.9974, 0.8231, 0.6792], ["O", 0.8928, 0.3356, 0.8166], ["Hf", 0.9801, 0.6951, 0.8352], ["O", 0.3991, 0.7327, 0.8455], ["Al", 0.839, 0.511, 0.9501], ["O", 0.2035, 0.3078, 0.7518], ["O", 0.0836, 0.7815, 0.7099], ["Hf", 0.9087, 0.4319, 0.7728], ["Hf", 0.7646, 0.5555, 0.8853], ["O", 0.271, 0.3262, 0.9156], ["Hf", 0.7628, 0.7974, 0.7393], ["O", 0.8046, 0.7604, 0.908], ["Hf", 0.3967, 0.7596, 0.8891], ["O", 0.6409, 0.7932, 0.664], ["O", 0.0145, 0.9764, 0.9609], ["Hf", 0.1084, 0.8177, 0.7554], ["O", 0.5871, 0.4791, 0.9133], ["O", 0.3326, 0.3622, 0.7023], ["O", 0.8094, 0.7148, 0.8538], ["O", 0.7157, 0.4119, 0.7582], ["Al", 0.74, 0.1111, 0.7445], ["O", 0.4183, 0.6115, 0.9133], ["O", 0.216, 0.1108, 0.8463], ["O", 0.3268, 0.2119, 0.6585], ["Hf", 0.7922, 0.0959, 0.8175], ["Al", 0.1537, 0.6468, 0.9435], ["O", 0.4563, 0.3956, 0.7681], ["Al", 0.2607, 0.446, 0.7248], ["O", 0.9787, 0.1355, 0.7954], ["O", 0.5622, 0.997, 0.9592], ["O", 0.1072, 0.3035, 0.6594], ["O", 0.4899, 0.5621, 0.8128], ["O", 0.8844, 0.1425, 0.9607], ["Hf", 0.6377, 0.4989, 0.7901], ["O", 0.941, 0.0722, 0.8492], ["O", 0.3493, 0.7215, 0.661], ["Hf", 0.1804, 0.6851, 0.6868], ["O", 0.6512, 0.356, 0.87], ["Al", 0.3068, 0.4762, 0.9414], ["O", 0.0401, 0.9901, 0.6602], ["O", 0.6925, 0.0931, 0.782], ["O", 0.0292, 0.5128, 0.6623], ["O", 0.0131, 0.195, 0.7096], ["Hf", 0.5826, 0.1549, 0.8827], ["Al", 0.6601, 0.1884, 0.6794], ["Hf", 0.9906, 0.8191, 0.9327], ["O", 0.8167, 0.0037, 0.7445], ["O", 0.4724, 0.5215, 0.9606], ["O", 0.4141, 0.9508, 0.8863], ["Al", 0.7035, 0.6711, 0.6786], ["O", 0.2133, 0.6771, 0.9074], ["Al", 0.7512, 0.3609, 0.8363], ["O", 0.1287, 0.6276, 0.8306], ["Hf", 0.3719, 0.1557, 0.8106], ["O", 0.9045, 0.0444, 0.9089], ["O", 0.687, 0.8852, 0.8346], ["Hf", 0.9629, 0.3381, 0.692], ["Hf", 0.2488, 0.0022, 0.8772], ["O", 0.3539, 0.7867, 0.7142], ["O", 0.3552, 0.5712, 0.7517], ["O", 0.9097, 0.6002, 0.9165], ["Hf", 0.084, 0.1524, 0.9341], ["O", 0.8169, 0.2061, 0.6609], ["O", 0.8348, 0.6669, 0.9625], ["Hf", 0.2943, 0.8001, 0.8109], ["O", 0.6405, 0.0708, 0.7112], ["O", 0.6889, 0.3624, 0.9596], ["Al", 0.6957, 0.4263, 0.7203], ["O", 0.8906, 0.5145, 0.8593], ["O", 0.1388, 0.7942, 0.9566], ["Al", 0.4101, 0.7524, 0.7512], ["O", 0.2789, 0.6134, 0.9607], ["O", 0.2487, 0.2387, 0.8016], ["O", 0.6833, 0.5775, 0.713], ["O", 0.8869, 0.2867, 0.7431], ["O", 0.3366, 0.2045, 0.956], ["O", 0.2832, 0.8048, 0.7659], ["O", 0.9938, 0.6158, 0.7561], ["Hf", 0.721, 0.0208, 0.9351], ["O", 0.7859, 0.3586, 0.6997], ["O", 0.1485, 0.4984, 0.7089], ["O", 0.1245, 0.4729, 0.786]]}, "definitions": "The barrier for holes is the channel's valence edge less the insulator's, and that for electrons is the insulator's conduction edge less the channel's. By our own rule, the glass's valence edge passes over one filled level for every 20 anions, which in oxides usually puts it 0.2 to 0.7 eV under the highest, and with nitrogen can put it further. Its conduction edge passes over up to as many empty levels that are spread over fewer than ten atoms.", "run_times": ["r²SCAN and HSE06 on the channel's crystal (4 atoms): 11 s on 16 vCPUs (Intel Xeon).", "melt, quench and vibrations of the glass with PET-MAD, 6 runs (112 atoms): 1,629 to 2,533 s each on 4 vCPUs (AMD EPYC).", "r²SCAN relaxation of the glass in the DFT code, 6 runs (112 atoms): 223 to 724 s each on 16 vCPUs (AMD EPYC, Intel Xeon).", "levels of the glass in the DFT code, once with HSE06 and twice with dielectric-dependent PBE0, 6 runs (112 atoms): 414 to 774 s each on 16 vCPUs (AMD EPYC, Intel Xeon).", "melt and quench of the insulator on the channel with PET-MAD, 10 runs (289 atoms): 720 to 1,611 s each on 16 vCPUs (AMD EPYC, Intel Xeon).", "r²SCAN relaxation of the stack in the DFT code, 10 runs (379 atoms): 372 to 652 s each on 16 vCPUs (AMD EPYC, Intel Xeon)."]}